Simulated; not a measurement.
{"formula": "Ba2YPdO6", "space_group": "Fm-3m", "property": "optical response and colour of a metal", "method": {"name": "r²SCAN", "program": "dft", "known_error": "In our tests on 21 metals, its reflectance near 633 nm missed the measured one by 4 percentage points in the median, but by 19 to 28 in copper, TiN and AuAl₂, and in an earlier test by 38 in VN."}, "notes": ["The spectrum is that of independent particles, without local fields or spin–orbit coupling. The free electrons' damping isn't calculated, but taken as 0.1 eV. The transitions between bands are smeared by 0.1 eV, and their lifetimes, which would smooth peaks and dips, are left out.", "A reflectance is a flat surface's at normal incidence, and the colour is that of its mirror reflection in daylight. They and ε are means over polarisations. The film is free-standing and has that mean ε, and the sunlight is AM1.5G. The sphere is far smaller than the wavelength, and a value for a range is a mean over photon energy.", "These are the figures of the magnetic order that is given, and can change much with that order. The plasma energy and colour can be far off if the moments are false.", "The lowest plasmon is taken as the first energy at which ε₁ rises through zero with an ε₂ under 2, or under 5 if that zero is sharp. The strongest peak of energy loss can lie far higher. Over 8 eV ε₁ often grazes zero, so the plasmon can be many eV wide, and another zero could have counted. Its energy hasn't been tested against measurement.", "The remaining notes are on the crystal's structure and ground state.", "Without a U, r²SCAN can turn an insulating oxide or halide with moments into a metal.", "r²SCAN can give a metal moments that are too large, or that the real one lacks, and can choose the wrong order."], "caution": "The crystal's structure or ground state is in some doubt; see the notes after the results.", "structure": {"cell": {"a": 8.346}, "sites": [["Ba", "8c", 0.25, 0.25, 0.25], ["Y", "4a", 0, 0, 0], ["Pd", "4b", 0.5, 0.5, 0.5], ["O", "24e", 0.2637, 0, 0]], "relaxed_in": "r²SCAN", "starting_structure": "a calculated one from the Alexandria database"}, "values": {"unscreened_plasma_energy_of_free_electrons_eV": 1.4, "lowest_plasmon_eV": 19.96, "interband_onset_eV": null, "reflectance_percent": {"450 nm": 24, "550 nm": 17, "633 nm": 14, "650 nm": 14}, "permittivity_at_633_nm": {"ε1": 4.7, "ε2": 0.5}, "interband_ε2": {"0.5 eV": 2.5, "0.75 eV": 1.9, "1 eV": 2.8, "1.25 eV": 1.6, "1.5 eV": 0.83, "2 eV": 0.37, "3 eV": 4.7, "5 eV": 6.0}, "colour_CIELAB": {"L*": 49, "a*": -1, "b*": -12, "C*": 12}, "sunlight_absorbed_by_an_opaque_piece_percent": 83, "daylight_through_a_10_nm_film_percent": 91, "absorption_of_a_small_sphere_in_water_um2_per_um3": {"400 to 700 nm": 2.9, "700 to 1350 nm": 4.4}, "mean_interband_ε2_from_800_to_2500_nm": 1.8}, "ground_state": {"method": "r²SCAN", "program": "dft", "energy_above_hull_meV_per_atom": 18, "magnetic_order": "ferromagnetic"}, "notes_on_the_results": {"notes": ["The mean ε₁ first rises through zero at 0.69 eV, but with an ε₂ of 2.3 that is too damped to count as a plasmon. With such a loss a zero counts only if its width is under a fifth of its energy, and this one's width is 0.20 eV, which depends on the assumed damping. The lowest zero that is sharp, or has little loss, is the plasmon at 19.96 eV.", "Up to 8 eV, the mean ε₂ of the transitions between bands has local peaks of 2.8 at 1.0 eV, 5.9 at 3.1 eV, 7.2 at 4.0 eV and 6.1 at 5.0 eV. It is already over 1 at 0.3 eV, the lowest energy that is looked at, so no onset is given. But it falls under 1 higher up. Counting only energies below 5 eV, it stays there longest from 1.36 eV, and that stretch ends at 2.62 eV. A clear window, in which it stays under 1 just above the plasmon, is looked for only where the plasmon lies under 5 eV.", "Between 0.5 and 5 eV, a small sphere of it in water absorbs with its most prominent peak at 4.11 eV, where its cross-section for each volume is 40 μm² per μm³ and ε is 2.0 + 4.9i. The sphere's plasmon needs ε₁ near −3.5 and a small ε₂.", "The remaining notes are on the crystal's structure and ground state.", "The Pd ions lie on a symmetry axis and, by a rough count from the net moment, may have their d level partly filled. Uniform strains that split it led to no clearly lower state, but no run started from a Jahn–Teller distortion that alternates from ion to ion. So r²SCAN could have missed a gap that needs such a distortion, or an order of the orbitals or charges."]}, "run_times": {"this_property": ["r²SCAN single point with independent-particle optics (10 atoms, 1,024 k-points, 108 bands, k·p interpolation between the k-points, spin-polarised): 1.7 min on 4 vCPUs (AMD EPYC)."]}}